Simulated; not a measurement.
{"material": "amorphous Hf₉₅Si₅ oxynitride with 50% N", "nominal_atomic_percent": {"Hf": 36.54, "N": 30.77, "O": 30.77, "Si": 1.92}, "how_its_cells_were_made": "The learned potential PET-MAD-S 1.6 cooled 6 melts of about 104 atoms (starting temperature 4300 to 4500 K) at 94 to 300 K/ps, with its pressure corrected to DFT's, to 45% of their starting temperature, and then to 300 K in a few ps. VASP, in r²SCAN+rVV10 without spin, then relaxed each glass's atoms and volume at 0 K. Springs kept the hot anions from pairing. So fast a quench leaves more disorder than a real glass has, and the composition may really crystallise or unmix.", "cell": "Number 5 of 6. One cell's values scatter about the glass's.", "atoms_in_the_cell": {"Hf": 38, "N": 32, "O": 32, "Si": 2}, "structure": {"method": "A learned potential's quench, last relaxed in r²SCAN+rVV10 by our DFT code.", "cubic_cell_side_angstrom": 10.878, "positions_angstrom": {"Hf": [[7.59, 2.18, 10.79], [0.61, 8.7, 6.24], [7.97, 1.08, 7.28], [0.18, 9.77, 3.39], [7.98, 7.38, 6.15], [5.49, 9.75, 0.42], [10.45, 7.18, 1.23], [7.8, 3.34, 5.22], [10.57, 3.9, 9.63], [3.74, 9.58, 3.13], [10.24, 10.18, 9.85], [7.65, 7.88, 2.83], [2.19, 9.17, 0.47], [7.68, 7.32, 10.41], [7.67, 4.86, 8.14], [6.58, 10.22, 5.02], [4.3, 6.73, 1.47], [0.43, 0.91, 7.21], [2.01, 6.09, 10.33], [3.45, 0.85, 5.81], [7.27, 4.69, 2.0], [10.4, 7.29, 8.73], [5.06, 0.71, 9.05], [10.62, 1.98, 4.48], [1.93, 6.46, 3.47], [5.06, 1.83, 2.04], [10.61, 4.06, 1.88], [2.52, 3.48, 4.4], [2.67, 9.4, 8.35], [10.1, 5.66, 4.82], [3.98, 8.26, 5.89], [2.12, 1.66, 9.93], [8.57, 10.86, 1.96], [4.75, 3.51, 7.6], [1.29, 1.34, 1.75], [5.3, 6.05, 4.35], [2.05, 5.53, 7.03], [4.8, 6.75, 8.71]], "N": [[4.76, 8.84, 7.74], [0.73, 5.46, 8.63], [6.43, 7.89, 4.79], [9.84, 8.97, 2.01], [2.28, 7.54, 6.95], [6.09, 6.39, 2.44], [10.84, 5.87, 2.86], [4.05, 8.73, 1.33], [3.78, 7.56, 3.86], [10.29, 0.78, 2.8], [0.49, 9.58, 8.11], [1.23, 5.13, 5.13], [8.42, 6.43, 1.3], [5.97, 3.56, 0.81], [3.79, 5.22, 0.15], [2.08, 6.98, 1.46], [1.04, 2.98, 3.06], [6.94, 7.3, 8.11], [9.09, 8.52, 9.84], [3.63, 10.4, 10.02], [4.57, 10.17, 4.96], [10.07, 7.3, 6.63], [1.51, 1.79, 5.52], [1.93, 10.23, 2.46], [4.77, 1.48, 7.19], [5.88, 4.8, 9.14], [9.43, 2.18, 6.17], [1.08, 0.09, 10.8], [7.42, 9.85, 6.87], [0.73, 2.82, 0.28], [0.71, 7.98, 10.38], [8.22, 5.29, 6.08]], "O": [[10.73, 10.48, 5.37], [3.24, 1.77, 1.12], [3.12, 7.7, 9.61], [3.97, 1.99, 3.93], [9.37, 3.82, 3.85], [0.73, 2.5, 8.54], [5.76, 0.98, 0.15], [6.69, 3.39, 6.94], [2.35, 0.68, 8.05], [7.1, 1.29, 5.29], [5.6, 7.46, 10.56], [6.93, 1.6, 8.92], [6.49, 4.18, 3.85], [8.95, 7.23, 4.23], [3.56, 5.03, 3.44], [6.43, 9.89, 9.39], [4.72, 6.28, 6.36], [8.96, 5.9, 9.36], [3.44, 5.2, 8.45], [7.26, 9.06, 1.12], [8.8, 3.61, 0.97], [7.3, 1.59, 2.06], [9.58, 0.53, 8.32], [8.85, 0.58, 0.03], [3.37, 3.84, 6.24], [0.15, 5.31, 0.27], [4.19, 2.77, 9.56], [7.85, 9.87, 3.56], [0.97, 8.1, 4.29], [5.25, 10.74, 2.35], [8.67, 3.34, 9.13], [2.5, 9.89, 6.23]], "Si": [[6.45, 8.99, 8.01], [4.92, 4.13, 10.45]]}}, "density": {"method": "The volume that VASP's r²SCAN+rVV10 gave after the learned potential's quench.", "known_error": "It was 4% from the measured density (root mean square) in 45 oxide glasses and dense films.", "g_per_cm3": 10.1}, "thermal_conductivity": {"method": "Calculated by the harmonic theory of Allen and Feldman, in r²SCAN+rVV10 without spin, by our plane-wave PAW DFT code. That relaxed the cell's atoms again at its volume, to 0.003 eV/Å, and found its force constants by perturbation theory, at 500 eV and Γ. They were interpolated to 4×4×4 wavevectors, with the long-ranged forces of the Born charges. A mode's diffusivity sums its couplings to the others by the heat flux, and we gave that sum's delta function a Gaussian's standard deviation of 1.1 meV, which is four spacings of the lower half of the modes. The modes have Bose–Einstein statistics, and the structure is frozen at every temperature. Anharmonicity, the long free paths of sound waves, any electrons' heat and a film's interfaces are left out.", "known_error": "It usually reads low, and it failed its check on films. For about 55 bulk oxide glasses at room temperature, it gave a median 0.8 of the measured value, and 0.65 to 1.1 for eight in ten. About a quarter of those were measured as diffusivities, which we multiplied by our own heat capacities. For 19 oxide and nitride films the median was 0.8 too, but that range was 0.5 to 1.6, and it predicted the changes between one laboratory's films no better than assuming none. In–Zn and In–Ga–Zn oxides read 0.45 to 0.75, and no oxide of Hf or Zr could be checked. Other temperatures are nearly unchecked, and the cold values can be much lower still, as Si₃N₄'s was at 100 K.", "at_300_k_w_per_m_k": 0.84, "along_x_y_and_z_at_300_k_w_per_m_k": [0.822, 0.797, 0.901], "by_temperature_w_per_m_k": {"100 K": 0.411, "150 K": 0.562, "200 K": 0.682, "250 K": 0.773, "300 K": 0.84, "400 K": 0.925, "500 K": 0.974, "600 K": 1.0}}, "dielectric_response": {"method": "Perturbation theory in r²SCAN+rVV10 by our DFT code, on a shifted 2×2×2 mesh, with the ions' part from the harmonic modes at Γ. One soft mode can dominate that part in a cell.", "known_error": "These weren't themselves checked against measurements. In 356 oxide cells both constants were a median 2% above those of a method in VASP, whose static constant erred by about 25% against measured oxides. That one was 1.6 to 1.8 times too high for five of nine films with much La or Zr, and only 0.4 to 0.6 of the four highest measured constants, those of Nb₂O₅, SrTa₂O₆, LaLuO₃ and a bismuth borate.", "electronic_dielectric_constant": 6.14, "static_dielectric_constant": 28.4, "mean_born_charges_e": {"Hf": 4.93, "N": -3.33, "O": -2.75, "Si": 3.7}}, "notes_on_the_results": {"remarks": ["1 of the 6 melts showed Bragg peaks at first, and ended amorphous only when cooled again, faster."]}, "run_times": ["r²SCAN+rVV10 relaxation, perturbation theory with a field and Allen–Feldman sums in our DFT code (104 atoms): 1,048 s on 16 vCPUs (AMD EPYC)."]}